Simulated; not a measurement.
{"material": "amorphous SiO₂/largely crystalline HfO₂ with an oxide layer of 75% Al and 25% Ag", "family": "dipole layers between amorphous silica and largely crystalline hafnia", "design": {"dopant": "Al", "codopant": "Ag", "share": 25}, "added_cations_1e14_per_cm2": {"Ag": 1.81, "Al": 5.44}, "method": "Learned potentials made this structure. NEP89 quenched the two films, and PET-MAD relaxed them, and then, with every mass set to 25 u, melted the middle of the stack at 5000 K, held it at 3200 K for 4.5 ps, cooled it to 1400 K in 9 ps and then to 100 K, and relaxed it. r²SCAN at 500 eV (PAW, Γ point, dipole correction) then relaxed it for up to 12 steps, towards 0.12 eV/Å. Atoms tagged 0 stayed where the potentials put them, and those tagged 2 moved as one body. The undoped stacks' and crystalline oxides' values were calculated beforehand in the DFT code, with the same PAW files. A threshold shift is the vacuum step of a blank, which is the same stack with a layer of HfO₂, less this stack's.", "check_against_measurements": "This method missed its check: for six elements, differences between mean shifts were 0.32 V off, where 0.25 was allowed and predicting no change gives 0.44. That supports a large change's direction, and not its size. The other quantities are unchecked. No measured shift was compared for Ag. Measured with Al alone, in other stacks: +40 mV for each 10¹⁴/cm² (Suarez-Segovia et al., IEEE Electron Device Letters), and +0.12 V for 0.56 nm of its oxide (Zheng et al., IEEE Transactions on Electron Devices, 2022).", "limits": "There is no silicon channel, gate metal or fixed charge, and the layer was put at the interface by hand. The potentials have no explicit long-range electrostatics. PET-MAD's energies favour large dipoles more than r²SCAN's do, so it probably exaggerates differences between layers. The slab's free faces can set its gap. The melt's height is fixed by an assumed volume for each oxide, which the added thickness mostly repeats.", "note": "This is one small glass. Its step scatters from glass to glass by 0.6 to 1.2 V, depending on the layer, so only the mean of many is a prediction. A state's shares are as the DFT code divides it among the atoms, and another division would give other shares.", "zero_of_the_shifts": "The blank only adds HfO₂ to HfO₂, which should shift nothing, yet its vacuum step lies 0.26 ± 0.05 V from that of the stack with no layer, for an unknown cause. So the zero of these shifts is unsure by about that much, and those from the blank were mostly more negative than the measured ones.", "threshold_shift_of_all_cells_V": {"mean": -0.353, "standard_error": 0.078, "cells": 125, "mean_from_the_stack_with_no_layer": -0.095}, "r2SCAN": {"vacuum_step_hafnia_less_silica_eV": -0.4, "slab_gap_eV": 3.453, "highest_filled_state_shares": {"Si": 0.0, "O": 0.95, "Hf": 0.05, "Al": 0.0, "Ag": 0.0}, "lowest_empty_state_shares": {"Si": 0.05, "O": 0.52, "Hf": 0.17, "Al": 0.03, "Ag": 0.23}, "threshold_shift_V": -1.294, "largest_force_left_eV_per_angstrom": 0.075, "dopants": {"Ag": {"effective_coordination_number": 3.41, "oxygen_bond_angstrom": 2.354, "share_of_its_oxygens_on_Si": 1.0, "share_of_its_oxygens_on_Hf": 0.25}, "Al": {"effective_coordination_number": 4.19, "oxygen_bond_angstrom": 1.796, "share_of_its_oxygens_on_Si": 0.26, "share_of_its_oxygens_on_Hf": 0.78}}, "Si_O_Si_bridges": 42, "oxygens_on_one_Si": 12, "O_O_bonds": 0}, "structure_from_the_learned_potentials": {"cell_angstrom": [10.5, 10.5, 29.0], "elements": "Si O O O O O Si O O O O O Si Si O Si O O O Si O O O Si O Si Si Si O O Si Si O Si Si Si O O O Si Si O Si O O Si O O O O O Si O Si O O O O Si O Si O Si O O O O O O O O O O O O O O O Hf Hf O O O O O Hf Hf Hf Hf O O O O O O O Hf O Hf Hf O Hf O Hf Hf O O O O O Hf O O O O O O Hf O O O Hf O O Hf Hf O Hf O O Hf O Hf Hf O Hf O O O O O O Hf Hf O O O O Al O Ag Al Al O O Al Al O O Ag Al O", "tags": "110111110011111110000100100001110110001000001000001010101010001011100111111222121221212111212211212222212221112112122112121111122212212211122211111111111111111111", "positions_angstrom": [[9.923, 2.088, 11.96], [1.302, 5.453, 13.396], [5.498, 1.942, 7.991], [8.263, 5.673, 17.568], [10.444, 3.525, 12.315], [3.671, 8.016, 10.1], [2.563, 6.925, 9.618], [10.17, 1.106, 15.691], [8.62, 5.064, 6.892], [3.021, 6.167, 8.198], [4.164, 1.45, 12.801], [7.741, 4.449, 11.366], [5.04, 8.605, 10.727], [7.085, 3.125, 12.04], [6.197, 3.622, 13.323], [0.857, 8.032, 14.269], [7.974, 7.152, 11.642], [2.45, 4.68, 5.989], [6.457, 4.384, 8.22], [3.416, 8.642, 6.453], [3.221, 0.674, 7.631], [8.359, 5.926, 9.343], [1.993, 8.897, 7.248], [6.089, 3.212, 7.169], [8.302, 2.069, 12.338], [8.752, 9.887, 7.514], [2.376, 6.126, 6.683], [6.188, 8.374, 8.004], [5.011, 3.895, 6.166], [3.79, 1.604, 10.108], [6.008, 4.883, 14.359], [4.789, 1.236, 11.342], [9.232, 0.253, 6.214], [8.549, 5.802, 10.925], [0.971, 6.245, 12.024], [0.744, 7.982, 7.775], [3.233, 3.182, 7.984], [9.786, 8.64, 7.686], [1.13, 7.636, 9.309], [7.53, 5.58, 8.008], [8.826, 3.444, 6.793], [0.48, 1.343, 7.832], [0.002, 1.269, 6.272], [3.533, 9.895, 5.422], [2.233, 6.072, 10.977], [3.462, 3.5, 6.385], [7.404, 2.807, 6.321], [4.726, 8.61, 7.386], [8.807, 0.345, 8.833], [3.287, 2.171, 5.478], [7.216, 8.693, 13.754], [3.953, 1.818, 8.533], [2.741, 0.487, 14.767], [2.821, 0.724, 6.025], [6.833, 6.073, 13.645], [9.991, 2.781, 5.865], [6.069, 2.221, 11.147], [9.069, 2.975, 8.335], [6.886, 7.43, 12.795], [6.768, 6.92, 7.585], [9.789, 1.638, 8.892], [0.836, 6.633, 6.845], [4.103, 1.301, 14.421], [7.237, 9.408, 7.34], [5.042, 10.141, 11.199], [10.234, 1.798, 10.406], [2.275, 7.779, 14.974], [3.229, 7.18, 5.772], [1.272, 0.677, 5.511], [0.834, 7.768, 12.657], [10.12, 5.852, 11.253], [6.184, 8.491, 9.604], [3.91, 5.392, 19.858], [4.167, 7.089, 17.628], [4.325, 3.916, 17.382], [10.124, 5.338, 23.529], [2.067, 5.344, 23.568], [7.636, 3.596, 21.76], [2.559, 3.665, 16.253], [0.919, 0.088, 23.148], [9.639, 4.164, 15.086], [10.162, 3.587, 21.571], [2.069, 8.837, 23.568], [5.721, 1.588, 18.199], [4.869, 5.35, 23.51], [0.153, 9.44, 19.281], [3.5, 8.842, 22.033], [4.705, 3.597, 19.401], [5.886, 5.903, 17.102], [3.825, 8.699, 19.888], [4.871, 1.849, 23.511], [0.439, 9.593, 14.528], [10.161, 7.09, 21.572], [4.91, 7.094, 21.551], [3.814, 1.868, 19.906], [1.284, 9.493, 17.168], [8.752, 5.345, 22.056], [6.797, 7.29, 16.207], [8.752, 1.846, 22.055], [0.92, 7.09, 23.15], [7.638, 7.097, 21.76], [6.16, 0.098, 23.143], [4.869, 8.847, 23.507], [5.787, 2.524, 16.423], [0.921, 3.589, 23.15], [2.381, 0.09, 21.75], [4.909, 3.593, 21.555], [5.55, 0.954, 15.134], [2.011, 2.186, 17.306], [6.48, 4.142, 18.632], [6.162, 3.596, 23.143], [1.532, 0.246, 19.417], [6.426, 9.759, 19.031], [7.309, 5.347, 23.573], [8.305, 1.924, 19.674], [2.384, 3.593, 21.753], [10.125, 8.846, 23.527], [8.221, 7.117, 19.107], [9.895, 3.675, 17.574], [2.071, 1.839, 23.568], [7.814, 9.811, 16.372], [6.162, 7.097, 23.14], [4.857, 8.912, 15.383], [7.838, 2.169, 16.817], [4.66, 0.016, 19.392], [9.989, 5.702, 16.464], [3.672, 10.297, 17.612], [3.501, 1.842, 22.036], [7.312, 1.849, 23.578], [7.634, 0.099, 21.761], [8.439, 3.797, 18.917], [7.309, 8.849, 23.574], [3.5, 5.345, 22.035], [7.642, 0.586, 18.269], [2.381, 7.092, 21.748], [8.752, 8.848, 22.054], [8.814, 8.846, 19.982], [6.256, 6.839, 19.002], [6.648, 4.318, 15.769], [4.908, 0.096, 21.554], [10.129, 1.839, 23.524], [10.16, 0.086, 21.569], [3.371, 8.562, 16.502], [9.841, 9.468, 16.308], [4.075, 2.804, 15.12], [8.841, 5.433, 19.977], [5.441, 7.685, 12.024], [9.617, 0.073, 18.079], [2.065, 0.541, 17.802], [9.814, 7.833, 17.849], [8.789, 10.117, 13.192], [6.59, 8.858, 15.459], [4.568, 7.087, 19.586], [4.67, 5.513, 15.01], [1.436, 2.824, 14.666], [1.02, 0.973, 14.456], [0.455, 4.012, 13.856], [10.135, 7.383, 15.201], [0.126, 0.974, 12.885], [3.686, 6.789, 13.406], [9.459, 2.65, 16.19], [1.386, 5.265, 16.558]]}, "structure_after_r2SCAN": {"cell_angstrom": [10.5, 10.5, 29.0], "elements": "Si O O O O O Si O O O O O Si Si O Si O O O Si O O O Si O Si Si Si O O Si Si O Si Si Si O O O Si Si O Si O O Si O O O O O Si O Si O O O O Si O Si O Si O O O O O O O O O O O O O O O Hf Hf O O O O O Hf Hf Hf Hf O O O O O O O Hf O Hf Hf O Hf O Hf Hf O O O O O Hf O O O O O O Hf O O O Hf O O Hf Hf O Hf O O Hf O Hf Hf O Hf O O O O O O Hf Hf O O O O Al O Ag Al Al O O Al Al O O Ag Al O", "tags": "110111110011111110000100100001110110001000001000001010101010001011100111111222121221212111212211212222212221112112122112121111122212212211122211111111111111111111", "positions_angstrom": [[9.982, 1.93, 11.983], [1.412, 5.263, 13.352], [5.498, 1.942, 7.991], [8.373, 5.293, 17.594], [10.494, 3.355, 12.388], [3.672, 7.954, 10.133], [2.558, 6.888, 9.621], [10.342, 0.862, 15.732], [8.62, 5.064, 6.892], [3.021, 6.167, 8.198], [4.206, 1.391, 12.763], [7.814, 4.27, 11.316], [5.054, 8.526, 10.742], [7.158, 2.949, 12.003], [6.268, 3.414, 13.282], [1.007, 7.818, 14.254], [8.013, 6.962, 11.666], [2.45, 4.68, 5.989], [6.457, 4.384, 8.22], [3.416, 8.642, 6.453], [3.221, 0.674, 7.631], [8.371, 5.872, 9.346], [1.993, 8.897, 7.248], [6.089, 3.212, 7.169], [8.359, 1.887, 12.317], [8.752, 9.887, 7.514], [2.376, 6.126, 6.683], [6.188, 8.374, 8.004], [5.011, 3.895, 6.166], [3.807, 1.575, 10.103], [6.025, 4.637, 14.346], [4.818, 1.158, 11.31], [9.232, 0.253, 6.214], [8.598, 5.644, 10.913], [1.029, 6.063, 12.002], [0.744, 7.982, 7.775], [3.233, 3.182, 7.984], [9.786, 8.64, 7.686], [1.138, 7.625, 9.309], [7.53, 5.58, 8.008], [8.826, 3.444, 6.793], [0.48, 1.343, 7.832], [0.002, 1.269, 6.272], [3.533, 9.895, 5.422], [2.257, 5.944, 10.914], [3.462, 3.5, 6.385], [7.404, 2.807, 6.321], [4.726, 8.61, 7.386], [8.807, 0.345, 8.833], [3.287, 2.171, 5.478], [7.316, 8.461, 13.767], [3.953, 1.818, 8.533], [2.858, 0.275, 14.688], [2.821, 0.724, 6.025], [6.755, 5.881, 13.61], [9.991, 2.781, 5.865], [6.136, 2.077, 11.083], [9.069, 2.975, 8.335], [6.904, 7.243, 12.791], [6.768, 6.92, 7.585], [9.789, 1.638, 8.892], [0.836, 6.633, 6.845], [4.209, 1.1, 14.366], [7.237, 9.408, 7.34], [5.028, 10.059, 11.194], [10.273, 1.746, 10.401], [2.434, 7.569, 14.94], [3.229, 7.18, 5.772], [1.272, 0.677, 5.511], [0.913, 7.582, 12.64], [10.172, 5.674, 11.234], [6.188, 8.442, 9.604], [4.115, 4.992, 19.867], [4.374, 6.722, 17.666], [4.538, 3.611, 17.384], [10.387, 4.904, 23.53], [2.33, 4.91, 23.57], [7.898, 3.162, 21.762], [2.746, 3.423, 16.273], [1.182, -0.346, 23.15], [9.774, 3.972, 15.124], [10.424, 3.153, 21.573], [2.331, 8.403, 23.57], [5.872, 1.207, 18.099], [5.132, 4.916, 23.511], [0.372, 9.131, 19.306], [3.762, 8.408, 22.035], [4.892, 3.196, 19.399], [6.118, 5.564, 17.162], [4.046, 8.295, 19.897], [5.133, 1.415, 23.513], [0.58, 9.377, 14.522], [10.424, 6.656, 21.574], [5.173, 6.66, 21.553], [4.061, 1.435, 19.912], [1.438, 9.162, 17.222], [9.015, 4.911, 22.058], [6.974, 6.96, 16.209], [9.014, 1.412, 22.057], [1.182, 6.656, 23.152], [7.9, 6.663, 21.762], [6.423, -0.336, 23.145], [5.132, 8.413, 23.509], [5.949, 2.225, 16.374], [1.184, 3.155, 23.152], [2.644, -0.344, 21.752], [5.172, 3.159, 21.557], [5.668, 0.708, 15.029], [2.27, 1.885, 17.287], [6.666, 3.752, 18.714], [6.424, 3.162, 23.145], [1.641, 0.039, 19.412], [6.667, 9.412, 19.005], [7.572, 4.913, 23.574], [8.493, 1.533, 19.643], [2.646, 3.159, 21.755], [10.387, 8.412, 23.529], [8.433, 6.71, 19.171], [10.135, 3.402, 17.592], [2.334, 1.405, 23.569], [7.99, 9.524, 16.326], [6.424, 6.663, 23.142], [5.023, 8.606, 15.474], [8.027, 1.957, 16.825], [4.891, -0.39, 19.397], [10.174, 5.497, 16.558], [3.816, 9.904, 17.661], [3.764, 1.408, 22.038], [7.575, 1.415, 23.58], [7.896, -0.335, 21.763], [8.639, 3.408, 18.904], [7.572, 8.415, 23.575], [3.762, 4.911, 22.037], [7.811, 0.275, 18.2], [2.644, 6.658, 21.75], [9.014, 8.414, 22.056], [9.077, 8.421, 19.997], [6.466, 6.476, 19.051], [6.744, 4.059, 15.716], [5.171, -0.338, 21.556], [10.392, 1.405, 23.526], [10.422, -0.348, 21.57], [3.541, 8.185, 16.553], [10.018, 9.16, 16.309], [4.21, 2.563, 15.118], [9.076, 5.015, 19.98], [5.483, 7.591, 12.014], [9.75, -0.336, 18.095], [2.255, 0.249, 17.816], [10.0, 7.384, 17.821], [8.938, 9.838, 13.179], [6.753, 8.532, 15.488], [4.773, 6.679, 19.617], [4.66, 5.186, 15.0], [1.553, 2.626, 14.691], [1.136, 0.764, 14.448], [0.577, 3.839, 13.904], [10.309, 7.153, 15.203], [0.191, 0.79, 12.878], [3.783, 6.494, 13.384], [9.656, 2.438, 16.188], [1.569, 5.042, 16.559]]}, "run_times": ["melt and quench of 2 cells with the learned potential PET-MAD, 64 runs (162 atoms): 2,179 to 6,500 s each on 4 vCPUs (AMD EPYC, Intel Xeon).", "r²SCAN relaxation, 127 runs (162 atoms): 92 to 948 s each on 16 vCPUs (AMD EPYC, Intel Xeon).", "HSE06 single point, 4 runs (162 atoms): 328 to 1,134 s each on 16 vCPUs (AMD EPYC, Intel Xeon)."]}